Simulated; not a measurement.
{"material": "amorphous SiO₂/largely crystalline HfO₂ with an oxide layer of Na", "family": "dipole layers between amorphous silica and largely crystalline hafnia", "design": {"dopant": "Na", "codopant": null, "share": 50}, "added_cations_1e14_per_cm2": {"Na": 7.26}, "method": "Learned potentials made this structure. NEP89 quenched the two films, and PET-MAD relaxed them, and then, with every mass set to 25 u, melted the middle of the stack at 5000 K, held it at 3200 K for 4.5 ps, cooled it to 1400 K in 9 ps and then to 100 K, and relaxed it. r²SCAN at 500 eV (PAW, Γ point, dipole correction) then relaxed it for up to 12 steps, towards 0.12 eV/Å. Atoms tagged 0 stayed where the potentials put them, and those tagged 2 moved as one body. The undoped stacks' and crystalline oxides' values were calculated beforehand in the DFT code, with the same PAW files. A threshold shift is the vacuum step of a blank, which is the same stack with a layer of HfO₂, less this stack's.", "check_against_measurements": "This method missed its check: for six elements, differences between mean shifts were 0.32 V off, where 0.25 was allowed and predicting no change gives 0.44. That supports a large change's direction, and not its size. The other quantities are unchecked. No measured shift was compared for Na.", "limits": "There is no silicon channel, gate metal or fixed charge, and the layer was put at the interface by hand. The potentials have no explicit long-range electrostatics. PET-MAD's energies favour large dipoles more than r²SCAN's do, so it probably exaggerates differences between layers. The slab's free faces can set its gap. The melt's height is fixed by an assumed volume for each oxide, which the added thickness mostly repeats.", "note": "This is one small glass. Its step scatters from glass to glass by 0.6 to 1.2 V, depending on the layer, so only the mean of many is a prediction. A state's shares are as the DFT code divides it among the atoms, and another division would give other shares.", "zero_of_the_shifts": "The blank only adds HfO₂ to HfO₂, which should shift nothing, yet its vacuum step lies 0.26 ± 0.05 V from that of the stack with no layer, for an unknown cause. So the zero of these shifts is unsure by about that much, and those from the blank were mostly more negative than the measured ones.", "threshold_shift_of_all_cells_V": {"mean": -1.595, "standard_error": 0.097, "cells": 127, "mean_from_the_stack_with_no_layer": -1.33}, "r2SCAN": {"vacuum_step_hafnia_less_silica_eV": -0.951, "slab_gap_eV": 3.489, "highest_filled_state_shares": {"Si": 0.01, "O": 0.92, "Hf": 0.04, "Na": 0.02}, "lowest_empty_state_shares": {"Si": 0.0, "O": 0.39, "Hf": 0.61, "Na": 0.0}, "threshold_shift_V": -0.529, "largest_force_left_eV_per_angstrom": 0.106, "dopants": {"Na": {"effective_coordination_number": 4.25, "oxygen_bond_angstrom": 2.358, "share_of_its_oxygens_on_Si": 0.68, "share_of_its_oxygens_on_Hf": 0.61}}, "Si_O_Si_bridges": 41, "oxygens_on_one_Si": 14, "O_O_bonds": 0}, "structure_from_the_learned_potentials": {"cell_angstrom": [10.5, 10.5, 28.0], "elements": "Si O Si O O O O O O Si O O Si O O O Si O O O Si O O O Si O O O O O Si O Si Si Si Si Si Si O O O O O Si Si O O O Si O O Si O Si Si O O Si O Si O O O O Si O O O O O Si O O Hf O O O O O O O O Hf Hf O Hf O O Hf O O O O O O O O O Hf Hf Hf Hf Hf Hf Hf O Hf O O O O O Hf Hf Hf Hf O O O Hf O O O Hf O O O Hf O O O O O Hf Hf O O O O Hf O Hf O O O O Na Na Na Na Na O O Na Na Na", "tags": "001010011000010001111111000001010000111000110110110101100110010001101110211221221112112121212112221212111221111211212211222211222212122112121221111111111111", "positions_angstrom": [[4.132, 8.754, 5.832], [2.688, 8.373, 5.13], [9.764, 9.149, 15.683], [7.721, 10.191, 6.194], [8.965, 5.24, 10.676], [3.812, 10.216, 6.44], [1.936, 1.716, 5.951], [2.807, 1.978, 10.739], [5.406, 8.58, 14.652], [5.612, 3.394, 6.544], [0.353, 2.418, 8.04], [10.269, 0.332, 6.547], [8.254, 7.881, 8.368], [9.54, 2.853, 10.207], [8.756, 3.938, 7.803], [3.432, 5.638, 8.25], [9.342, 2.672, 8.634], [3.657, 10.092, 10.197], [0.969, 6.51, 12.626], [2.123, 4.023, 12.099], [3.299, 8.733, 10.942], [1.706, 8.655, 11.243], [7.054, 3.352, 10.552], [1.328, 6.433, 9.9], [0.407, 1.832, 6.502], [3.043, 1.366, 8.22], [9.001, 9.326, 8.35], [4.945, 4.82, 6.121], [0.233, 7.231, 5.452], [7.479, 6.7, 12.345], [9.237, 6.753, 5.89], [3.622, 7.625, 9.804], [8.638, 3.799, 6.176], [2.546, 6.866, 8.875], [3.883, 5.871, 6.696], [1.753, 7.31, 5.978], [0.807, 7.289, 11.255], [3.767, 1.497, 14.261], [5.23, 1.556, 9.797], [9.83, 2.774, 5.675], [2.514, 5.866, 5.8], [5.71, 3.415, 8.148], [8.706, 3.464, 12.715], [8.934, 1.262, 15.554], [7.04, 8.724, 5.974], [2.752, 8.468, 14.608], [10.207, 2.239, 15.851], [8.46, 1.379, 8.156], [5.66, 3.127, 9.762], [7.641, 2.03, 15.0], [4.424, 7.41, 6.72], [8.391, 6.723, 11.073], [5.634, 8.903, 5.17], [3.377, 3.193, 11.711], [8.538, 3.76, 11.187], [9.16, 6.843, 7.513], [8.917, 5.226, 5.463], [3.668, 1.098, 9.705], [7.691, 7.331, 9.742], [3.354, 1.25, 6.652], [6.888, 8.104, 7.496], [9.742, 7.678, 11.166], [7.098, 3.296, 5.879], [4.581, 2.198, 6.14], [8.854, 0.055, 7.306], [9.555, 10.496, 14.731], [4.162, 8.401, 12.276], [1.863, 7.658, 7.597], [4.554, 3.895, 10.721], [4.177, 2.56, 13.027], [4.046, 8.97, 13.844], [8.114, 7.74, 5.228], [9.152, 1.577, 22.815], [6.304, 1.837, 16.773], [7.925, 5.049, 19.288], [6.343, 1.575, 22.866], [9.153, 5.08, 22.813], [8.338, 8.587, 19.038], [1.413, 3.326, 21.054], [3.908, 8.576, 22.816], [2.775, 1.644, 19.239], [10.287, 4.696, 18.416], [1.94, 6.612, 14.363], [10.447, 10.324, 22.442], [5.207, 1.751, 18.535], [3.96, 3.383, 18.7], [3.903, 1.582, 22.811], [5.165, 5.057, 19.128], [7.78, 1.577, 21.342], [8.167, 0.671, 16.935], [3.944, 6.825, 20.857], [0.184, 8.013, 15.084], [9.158, 8.578, 22.816], [5.256, 3.744, 16.941], [3.615, 5.85, 14.004], [3.9, 5.08, 22.817], [6.342, 5.075, 22.867], [3.938, 3.333, 20.856], [6.608, 5.092, 17.717], [5.197, 6.826, 22.442], [6.346, 8.519, 16.367], [2.531, 5.077, 21.34], [9.13, 3.151, 18.77], [9.196, 6.705, 18.617], [3.956, 6.736, 18.696], [6.663, 3.327, 21.053], [10.45, 6.826, 22.438], [4.979, 1.657, 15.312], [10.335, 9.75, 17.111], [0.464, 7.095, 17.972], [7.973, 1.493, 19.303], [9.189, 3.325, 20.859], [1.385, 5.366, 17.386], [1.472, 1.695, 16.888], [7.78, 5.077, 21.342], [3.963, 0.044, 18.629], [9.192, 10.325, 20.858], [1.093, 5.077, 22.864], [7.738, 3.372, 17.31], [9.157, 10.456, 18.642], [1.092, 1.575, 22.87], [6.349, 8.578, 22.868], [6.666, 10.325, 21.05], [5.192, 3.327, 22.44], [5.626, 7.027, 17.505], [5.609, 10.084, 17.301], [6.668, 6.828, 21.056], [5.2, 10.325, 22.44], [1.416, 10.327, 21.054], [3.942, 10.323, 20.859], [3.26, 8.621, 19.086], [9.192, 6.828, 20.856], [3.901, 0.058, 13.562], [2.535, 8.578, 21.342], [2.529, 1.577, 21.343], [10.482, 1.625, 18.453], [2.642, 5.138, 19.195], [1.419, 6.828, 21.048], [0.958, 5.158, 15.457], [10.443, 3.325, 22.442], [2.694, 0.164, 17.12], [7.784, 8.577, 21.343], [1.099, 8.575, 22.865], [2.972, 6.536, 16.974], [2.408, 3.411, 17.275], [8.11, 6.245, 16.996], [8.964, 4.227, 15.221], [6.665, 2.326, 13.075], [0.733, 3.192, 13.648], [1.076, 4.083, 10.146], [1.854, 8.606, 16.853], [8.21, 8.628, 15.786], [2.348, 1.895, 14.921], [9.025, 7.41, 13.718], [5.27, 6.304, 12.543], [3.719, 4.108, 15.3]]}, "structure_after_r2SCAN": {"cell_angstrom": [10.5, 10.5, 28.0], "elements": "Si O Si O O O O O O Si O O Si O O O Si O O O Si O O O Si O O O O O Si O Si Si Si Si Si Si O O O O O Si Si O O O Si O O Si O Si Si O O Si O Si O O O O Si O O O O O Si O O Hf O O O O O O O O Hf Hf O Hf O O Hf O O O O O O O O O Hf Hf Hf Hf Hf Hf Hf O Hf O O O O O Hf Hf Hf Hf O O O Hf O O O Hf O O O Hf O O O O O Hf Hf O O O O Hf O Hf O O O O Na Na Na Na Na O O Na Na Na", "tags": "001010011000010001111111000001010000111000110110110101100110010001101110211221221112112121212112221212111221111211212211222211222212122112121221111111111111", "positions_angstrom": [[4.132, 8.754, 5.832], [2.688, 8.373, 5.13], [9.839, 9.54, 15.325], [7.721, 10.191, 6.194], [9.031, 5.31, 10.61], [3.812, 10.216, 6.44], [1.936, 1.716, 5.951], [2.789, 2.032, 10.704], [5.637, 8.847, 14.493], [5.612, 3.394, 6.544], [0.353, 2.418, 8.04], [10.269, 0.332, 6.547], [8.254, 7.881, 8.368], [9.509, 2.881, 10.199], [8.756, 3.938, 7.803], [3.432, 5.638, 8.25], [9.342, 2.672, 8.634], [3.725, 10.128, 10.118], [0.991, 6.652, 12.625], [2.049, 4.164, 11.927], [3.387, 8.774, 10.872], [1.801, 8.72, 11.202], [7.033, 3.484, 10.536], [1.352, 6.47, 9.91], [0.407, 1.832, 6.502], [3.043, 1.366, 8.22], [9.001, 9.326, 8.35], [4.945, 4.82, 6.121], [0.233, 7.231, 5.452], [7.664, 6.724, 12.4], [9.237, 6.753, 5.89], [3.661, 7.644, 9.745], [8.638, 3.799, 6.176], [2.546, 6.866, 8.875], [3.883, 5.871, 6.696], [1.753, 7.31, 5.978], [0.863, 7.384, 11.237], [3.644, 1.575, 14.082], [5.236, 1.636, 9.86], [9.83, 2.774, 5.675], [2.514, 5.866, 5.8], [5.71, 3.415, 8.148], [8.707, 3.564, 12.659], [8.774, 1.532, 15.201], [7.04, 8.724, 5.974], [2.985, 8.655, 14.515], [10.004, 2.52, 15.618], [8.46, 1.379, 8.156], [5.641, 3.211, 9.756], [7.418, 2.225, 14.696], [4.424, 7.41, 6.72], [8.488, 6.798, 11.067], [5.634, 8.903, 5.17], [3.308, 3.318, 11.611], [8.54, 3.856, 11.138], [9.16, 6.843, 7.513], [8.917, 5.226, 5.463], [3.681, 1.15, 9.706], [7.692, 7.363, 9.762], [3.354, 1.25, 6.652], [6.888, 8.104, 7.496], [9.812, 7.774, 11.047], [7.098, 3.296, 5.879], [4.581, 2.198, 6.14], [8.854, 0.055, 7.306], [9.442, 10.82, 14.345], [4.322, 8.481, 12.168], [1.863, 7.658, 7.597], [4.509, 4.001, 10.642], [4.098, 2.726, 12.942], [4.245, 9.149, 13.704], [8.114, 7.74, 5.228], [8.928, 1.826, 22.417], [6.168, 2.003, 16.554], [7.669, 5.317, 18.888], [6.119, 1.824, 22.468], [8.929, 5.328, 22.415], [8.108, 8.859, 18.591], [1.189, 3.575, 20.656], [3.684, 8.824, 22.418], [2.537, 1.849, 18.815], [10.011, 4.998, 18.064], [2.094, 6.851, 14.31], [10.223, 10.573, 22.044], [5.011, 2.002, 18.268], [3.717, 3.601, 18.303], [3.679, 1.831, 22.413], [4.908, 5.296, 18.772], [7.556, 1.826, 20.944], [8.05, 0.887, 16.582], [3.72, 7.074, 20.459], [0.359, 8.481, 14.77], [8.935, 8.827, 22.418], [5.017, 3.942, 16.623], [3.67, 5.967, 13.827], [3.676, 5.328, 22.419], [6.118, 5.324, 22.469], [3.714, 3.582, 20.458], [6.31, 5.345, 17.36], [4.973, 7.075, 22.044], [6.514, 8.688, 16.261], [2.308, 5.326, 20.942], [8.911, 3.408, 18.376], [8.965, 6.965, 18.232], [3.703, 6.982, 18.307], [6.439, 3.575, 20.655], [10.226, 7.075, 22.04], [4.77, 1.724, 15.217], [10.409, 10.294, 16.726], [0.214, 7.361, 17.578], [7.752, 1.732, 18.884], [8.965, 3.574, 20.461], [1.131, 5.548, 17.037], [1.291, 1.782, 16.646], [7.556, 5.326, 20.944], [3.87, 0.242, 18.278], [8.968, 10.574, 20.46], [0.87, 5.326, 22.466], [7.517, 3.651, 16.936], [9.019, 10.738, 18.269], [0.869, 1.824, 22.472], [6.125, 8.827, 22.47], [6.442, 10.574, 20.652], [4.969, 3.576, 22.042], [5.367, 7.291, 17.203], [5.613, 10.258, 17.154], [6.444, 7.076, 20.658], [4.976, 10.574, 22.042], [1.192, 10.576, 20.656], [3.719, 10.572, 20.461], [3.011, 8.849, 18.725], [8.969, 7.077, 20.458], [3.981, 0.204, 13.297], [2.312, 8.826, 20.944], [2.305, 1.826, 20.945], [10.288, 1.91, 18.218], [2.401, 5.378, 18.808], [1.195, 7.077, 20.65], [0.742, 5.439, 15.123], [10.219, 3.574, 22.044], [2.666, 0.36, 16.761], [7.561, 8.826, 20.945], [0.876, 8.824, 22.467], [2.7, 6.752, 16.564], [2.143, 3.616, 16.91], [7.738, 6.648, 16.625], [8.581, 4.323, 14.789], [6.528, 2.229, 12.727], [0.605, 3.494, 13.51], [0.998, 4.178, 10.017], [1.746, 8.869, 16.613], [8.39, 8.881, 15.642], [2.174, 1.944, 14.644], [9.29, 7.18, 13.881], [5.403, 6.424, 12.466], [3.549, 4.128, 14.943]]}, "run_times": ["melt and quench of 2 cells with the learned potential PET-MAD, 64 runs (156 atoms): 2,113 to 5,849 s each on 4 vCPUs (AMD EPYC, Intel Xeon).", "r²SCAN relaxation, 127 runs (156 atoms): 108 to 734 s each on 16 vCPUs (AMD EPYC, Intel Xeon).", "HSE06 single point, 4 runs (156 atoms): 373 to 751 s each on 16 vCPUs (AMD EPYC, Intel Xeon)."]}